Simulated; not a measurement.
{"formula": "ScPaV2O8", "space_group": "I-4", "property": "Bader charges", "method": {"name": "r²SCAN, with Bader's analysis of the density", "program": "our DFT code", "known_error": "In our tests on over 100 crystals, our DFT code's and VASP's mean charges of an element differed by 0.01 e in the median, and by about 0.3 e at most, in perchlorates, where our DFT code's match a calculation with all the electrons."}, "notes": ["A Bader charge is not an oxidation state: in a salt it's usually smaller, and in an alloy it also counts how the atoms share the space.", "Our own script averages the atoms' charges, and gives any maximum of the density on a bond between two like atoms of a non-metal or metalloid to those atoms.", "The values leave out spin–orbit coupling.", "The remaining notes are on the crystal's structure and ground state.", "Few compounds of Pa have been made, so a missing competing phase is likelier than usual.", "r²SCAN can choose the wrong magnetic order, or give one to a crystal that really has none."], "caution": "The crystal's structure or ground state is in some doubt; see the notes after the results.", "values": {"mean_charges_e": {"Sc": 2.17, "Pa": 3.04, "V": 2.16, "O": -1.19}, "mean_basin_volumes_Å3": {"Sc": 8.4, "Pa": 14.4, "V": 7.6, "O": 12.0}}, "structure": {"cell": {"a": 5.013, "c": 10.702}, "sites": [["Sc", "2a", 0, 0, 0], ["Pa", "2c", 0, 0.5, 0.25], ["V", "2b", 0, 0, 0.5], ["V", "2d", 0, 0.5, 0.75], ["O", "8g", 0.1668, 0.2355, 0.8332], ["O", "8g", 0.1777, 0.7394, 0.4186]], "relaxed_in": "r²SCAN", "starting_structure": "a calculated one from the Alexandria database"}, "ground_state": {"method": "r²SCAN", "program": "our DFT code", "energy_above_hull_meV_per_atom": 64, "magnetic_order": "ferromagnetic"}, "notes_on_the_results": {"notes": ["The remaining notes are on the crystal's structure and ground state.", "Without a U, the gap in r²SCAN of a compound with moments on an open d shell can be several times too narrow."]}, "run_times": {"this_property": ["Our DFT code, r²SCAN single point with Bader charges (12 atoms, 288 k-points, spin-polarised): 63 s on 4 vCPUs (Intel Xeon)."]}}